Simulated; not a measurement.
{"formula": "Na3EuBr6", "space_group": "R3", "property": "relaxed structure and formation energy", "method": {"name": "r²SCAN+rVV10", "program": "dft"}, "notes": ["A learned potential took the relaxation's first steps, and DFT finished it. No distortion of lower symmetry was looked for, except any that an order of spins or orbitals brings, so the crystal may be unstable against one.", "The hull is built from a list of measured and predicted phases of these elements, in the same method. Most of those were relaxed by a learned potential and then loosely by DFT, which in a few left the potential's cell as it was.", "A label such as Na1 counts that element's sites, in the structure's order.", "The formation energy is relative to bcc Na, distorted bcc Eu (antiferromagnetic in r²SCAN+rVV10) and solid Br₂.", "r²SCAN puts Eu's filled 4f levels too high, which narrows the gap of a compound of divalent Eu or closes it, and its volume can be 5% too small. It also binds trivalent Eu too weakly, by about 0.6 eV for each Eu atom beyond its usual error, in our test against measurement.", "Beside the open 4f shell of trivalent Ce, Eu or Yb, the gap in r²SCAN+rVV10 usually opens at the 4f levels, and was 4 to 8 times too narrow in our tests on five oxides.", "r²SCAN+rVV10 can choose the wrong magnetic order, or give one to a crystal that really has none."], "caution": "Some of these results are doubtful; see the notes after them.", "structure": {"cell": {"a": 7.282, "c": 19.964}, "sites": [["Na", "3a", 0, 0, 0], ["Na", "3a", 0, 0, 0.1934], ["Na", "3a", 0, 0, 0.494], ["Eu", "3a", 0, 0, 0.687], ["Br", "9b", 0.002, 0.6947, 0.5959], ["Br", "9b", 0.0275, 0.3449, 0.7627]], "relaxed_in": "r²SCAN+rVV10", "before_relaxation": {"source": "a guess, made by putting other elements into another crystal's structure, and relaxing or resizing it with learned potentials", "space_group": "R3", "cell": {"a": 7.38, "c": 20.178}, "sites": [["Na", "3a", 0, 0, 0], ["Na", "3a", 0, 0, 0.1951], ["Na", "3a", 0, 0, 0.4938], ["Eu", "3a", 0, 0, 0.6893], ["Br", "9b", 0.0005, 0.6972, 0.5985], ["Br", "9b", 0.0319, 0.3449, 0.7648]]}}, "values": {"formation_energy_eV_per_atom": -1.789, "energy_above_hull_meV_per_atom": 49, "cohesive_energy_eV_per_atom": 3.26, "band_gap_eV": 0.14, "gap_is_direct": false, "least_direct_gap_eV": 0.27, "density_g_per_cm3": 3.81, "volume_Å3_per_atom": 30.56, "magnetic_order": "ferromagnetic", "kind_of_order_is_decided_in_this_method": false, "net_moment_μB_per_formula_unit": 6.0, "dimensions_of_bonding": 3, "is_polar": true, "nearest_neighbours_Å": {"Eu–Br": 2.85, "Na–Br": 2.89}, "neighbours": {"Na1": "6 Br (3 at 2.89 and 3 at 2.98 Å) [NaBr₆ octahedron, angles 83 to 98°]", "Na2": "6 Br (3 at 2.89 and 3 at 3.00 Å) [NaBr₆ octahedron, angles 83 to 99°]", "Na3": "6 Br (3 at 2.89 and 3 at 3.02 Å) [NaBr₆ octahedron, angles 80 to 102°]", "Eu": "6 Br (3 at 2.85 and 3 at 2.88 Å) [EuBr₆ octahedron, angles 84 to 94°]", "Br1": "1 Eu at 2.88 Å and 3 Na (2 at 2.89 and 1 at 3.02 Å)", "Br2": "1 Eu at 2.85 Å and 3 Na (1 at 2.89, 1 at 2.98 and 1 at 3.00 Å)"}, "shortest_distances_of_other_pairs_Å": {"Na–Eu": 3.85, "Na–Na": 3.86}, "lowest_mixture_of_other_formulas": [{"formula": "NaBr", "space_group": "Fm-3m", "share_of_atoms": 0.5, "formation_energy_eV_per_atom": -1.8, "structure_is_from": "the Materials Project"}, {"formula": "NaEu2Br6", "space_group": "P-3", "share_of_atoms": 0.45, "formation_energy_eV_per_atom": -2.085, "structure_is_by_analogy": true}, {"formula": "Br2", "share_of_atoms": 0.05}], "energy_above_that_mixture_meV_per_atom": 49}, "notes_on_the_results": {"notes": ["Another state ties with parallel spins, which are shown by convention.", "Through its 6 Br, Na1 shares a face with 1 Na, edges with 3 Eu, and corners with 9 Na (Na–Br–Na 122 to 134°). Through its 6 Br, Na2 shares a face with 1 Na, edges with 3 Na, and corners with 3 Na (Na–Br–Na 122°) and 6 Eu. Through its 6 Br, Na3 shares a face with 1 Eu, edges with 3 Na, and corners with 6 Na (Na–Br–Na 128 to 134°) and 3 Eu. Through its 6 Br, Eu shares a face with 1 Na, edges with 3 Na, and corners with 9 Na.", "Another structure of this formula, one built by analogy with a form of Na₃TbBr₆, in space group P2_1/c, lies 4 meV per atom above the crystal, which counts as a tie, and its volume is about 4% smaller.", "The relaxed crystal is itself among the listed phases, one built by analogy with a form of Na₃GdBr₆.", "Its Eu has a moment of about 6 μB, which marks it as trivalent, or nearly so. The real trivalent ion has no moment in its ground state, since its orbital moment, which is left out here, cancels its spin. r²SCAN+rVV10 also puts its one empty majority-spin 4f level at or just above the Fermi level, which closes any real gap or makes it far too narrow.", "The magnetic order is undecided, since the lowest states are too close to rank with confidence. The spins lie 7.2 Å or more apart and hardly couple, so they would be paramagnetic at all but the lowest temperatures.", "A distortion to a lower symmetry strains the crystal by up to 1.5% and shifts atoms by up to 0.05 Å, which is averaged out in the structure that is given.", "The band gap is indirect, from Γ to the zone-boundary point k = (0, 0.5, 1). Both edges of the gap belong to the majority spin. The least direct gap within one spin lies at a point near k = (0.17, 0.11, 0.26). Here k is in the reciprocal axes of the conventional cell."], "on_the_method": {"known_error": "On compounds with a large volume per atom in our tests, it missed measured formation enthalpies by 0.06 eV per atom and volumes by 1.7% on average. Its competing phases and elements may have used any of our builds. Put on one zero, their energies agreed within 0.13 meV per atom in nine of ten, but about one magnetic run in fifty ended in another state."}}, "run_times": {"relaxation_and_ground_state": ["The learned potential PET-OMat, first guess at the structure, which DFT may not use (10 atoms): 9 s on 4 vCPUs (AMD EPYC).", "r²SCAN+rVV10 single point, 2 runs (10 atoms, spin-polarised): 59 s (4×4×4 k-mesh, light settings) and 2.0 min (3×3×3 k-mesh) on 4 vCPUs (Intel Xeon).", "r²SCAN+rVV10 single point, 5 runs (spin-polarised): from 15 s (10 atoms, 128 k-points, light settings) to 90 s (10 atoms, 7×7×7 k-mesh) on 16 vCPUs, summing to 3.4 min.", "r²SCAN+rVV10 relaxation (10 atoms, 5×5×5 k-mesh, spin-polarised, 6 steps): 1.7 min on 16 vCPUs (AMD EPYC).", "r²SCAN+rVV10 single point, 15 runs (spin-polarised): from 8 s (10 atoms, 4×4×4 k-mesh, light settings) to 69 s (20 atoms, 75 k-points) on 16 vCPUs, summing to 5.7 min.", "r²SCAN+rVV10 relaxation, 3 runs (spin-polarised): from 19 s (10 atoms, 4×4×4 k-mesh, 6 steps) to 60 s (20 atoms, 32 k-points, 5 steps) on 16 vCPUs, summing to 2.1 min.", "r²SCAN+rVV10 single point with band energies, 3 runs (10 atoms, 150 k-points, spin-polarised): from 14 s (bands at 15 k-points) to 64 s (bands at 260 k-points) on 16 vCPUs, summing to 95 s.", "Together these used 4.1 vCPU-hours."]}}